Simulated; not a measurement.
{"formula": "ScHf3", "space_group": "Imm2", "property": "plasma frequency and Fermi velocity", "method": {"name": "r²SCAN", "program": "The DFT code and BoltzTraP2 26.3.1", "known_error": "In our tests on 28 metals, its plasma frequencies missed the measured ones by 13% in the median and were mostly too high, most of all in the magnets Fe and FeSn, at 1.7 and 2.6 times the measured."}, "notes": ["BoltzTraP2 interpolated the bands from 372 irreducible k-points. The sums over the Fermi surface are at 300 K, without spin–orbit coupling. The plasma frequency is Drude's, unscreened. All electrons are taken to have one mean free path λ, which isn't calculated. Correlations that make electrons heavier are left out."], "values": {"plasma_frequency_eV": 3.14, "rms_fermi_velocity_1e5_m_per_s": 3.75, "resistivity_times_mean_free_path_1e-16_ohm_m2": 19.3, "lowest_plasma_frequency_eV": 2.5, "highest_plasma_frequency_eV": 3.69, "resistivity_times_mean_free_path_along_best_axis_1e-16_ohm_m2": 14.0, "resistivity_times_mean_free_path_along_worst_axis_1e-16_ohm_m2": 29.5}, "structure": {"cell": {"a": 3.217, "b": 10.079, "c": 5.591}, "sites": [["Sc", "2a", 0, 0, 0], ["Hf", "2b", 0, 0.5, 0.0031], ["Hf", "4d", 0, 0.2497, 0.6694]], "relaxed_in": "r²SCAN", "starting_structure": "a calculated one from the Alexandria database"}, "ground_state": {"method": "r²SCAN", "program": "dft", "energy_above_hull_meV_per_atom": 10, "magnetic_order": "none"}, "notes_on_the_results": {"notes": ["The plasma frequency is 3.69 eV along a, 3.11 along c and 2.50 along b, with a root mean square of 3.14. On their own k-mesh, these sums have 0.61 states per eV and atom at the Fermi level.", "The resistivity times λ is 14.0 × 10⁻¹⁶ Ω m² along a, 20.0 along c and 29.5 along b, with a harmonic mean of 19.3."]}, "run_times": {"this_property": ["r²SCAN single point with band energies, 3 runs (4 atoms, 480 k-points): from 18 s (bands at 130 k-points) to 29 s (bands at 372 k-points) on 4 vCPUs (Intel Xeon), summing to 71 s.", "BoltzTraP2, band interpolation and Boltzmann transport, 2 runs (4 atoms, 6 bands): 4 s (130 irreducible k-points) and 5 s (372 irreducible k-points) on 4 vCPUs (AMD EPYC).", "Together these used 5.3 vCPU-minutes."]}}